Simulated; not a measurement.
{"formula": "CeEr3S6", "space_group": "P2_1/m", "property": "magnetic ground state among collinear orders", "method": {"name": "r²SCAN", "program": "our DFT code", "known_error": "On compounds of Ce, Yb and the actinides in our tests, it told rightly whether a magnet has a net moment or is an antiferromagnet in 29 of 41, and gave moments to 30 of 43 that have no magnetic order."}, "notes": ["The moments are spins alone, and a site's is that within a sphere whose radius is about 0.4 of its atom's shortest bond.", "Er is calculated as trivalent, with its 4f electrons held in the core, so their moment and levels are left out. Its PAW file is pslibrary's, regenerated with an added f projector that was set by agreement with VASP.", "r²SCAN leaves the 4f electron of trivalent Ce at the Fermi level, which can make an insulator a metal. A partly filled 4f shell has several states in r²SCAN, and a calculation can end in one that is up to 0.1 eV per atom above the lowest.", "Beside the open 4f shell of trivalent Ce, Eu or Yb, the gap in r²SCAN usually opens at the 4f levels, and was 4 to 8 times too narrow in our tests on five oxides.", "The moment on Ce is the spin alone, without the orbital moment, which opposes the spin and is usually larger."], "caution": "Some of these results are doubtful; see the notes after them.", "structure": {"cell": {"a": 11.007, "b": 3.965, "c": 11.265, "beta": 108.86}, "sites": [["Ce", "2e", 0.0498, 0.25, 0.1949], ["Er", "2e", 0.1611, 0.25, 0.5872], ["Er", "2e", 0.4429, 0.25, 0.3333], ["Er", "2e", 0.679, 0.25, 0.0012], ["S", "2e", 0.12, 0.25, 0.9633], ["S", "2e", 0.3935, 0.25, 0.5576], ["S", "2e", 0.478, 0.25, 0.1116], ["S", "2e", 0.7318, 0.25, 0.7709], ["S", "2e", 0.8025, 0.25, 0.2511], ["S", "2e", 0.918, 0.25, 0.5922]], "relaxed_in": "r²SCAN", "starting_structure": "a calculated one from the Materials Project"}, "values": {"magnetic_order_without_the_4f_moments_of_Er": "ferromagnetic", "kind_of_order_is_decided_in_this_method": false, "net_moment_without_the_4f_moments_of_Er_μB_per_formula_unit": 1.0, "magnetisation_without_the_4f_moments_of_Er_T": 0.05, "site_moments_without_the_4f_moments_of_Er_μB": {"Ce": 0.99}, "list_of_orders_from_another_structure_or_filling": [{"order": "spins opposed in all of the Ce–Ce pairs at 3.95 Å, half at 4.61 Å, half at 7.57 Å and half at 10.27 Å", "energy_meV_per_magnetic_atom": -102}, {"order": "parallel spins", "energy_meV_per_magnetic_atom": 0}, {"order": "spins opposed in none of the Ce–Ce pairs at 3.95 Å, none at 4.61 Å, all at 7.57 Å and none at 10.27 Å", "energy_meV_per_magnetic_atom": 0.2}, {"order": "spins opposed in none of the Ce–Ce pairs at 3.95 Å, all at 4.61 Å, none at 7.57 Å and all at 10.27 Å", "energy_meV_per_magnetic_atom": 0.8}]}, "ground_state": {"method": "r²SCAN", "program": "our DFT code", "energy_above_hull_meV_per_atom": 0}, "notes_on_the_results": {"notes": ["By their coarse meshes of k-points, the list's energies can be several meV off.", "One compound that might be among its lowest competing phases, CeErS₃ (from the Materials Project, space group Pnma, with 60 atoms in its primitive cell), went uncalculated, so the energy above the hull may be too low.", "The magnetic order is undecided, since the lowest states are too close to rank with confidence. One of them has opposed spins and no net moment, and the values are for another.", "This is the lowest state found from ten collinear starts. The list's distances and energies, per Ce, are from rougher runs with fewer k-points, on the structure to which parallel spins first relaxed. With the two compared states relaxed and with the full k-points, the best other state lies 0.7 meV per Ce higher. The gap depends on the order: in r²SCAN and on the same k-points, another state, with opposed spins and no net moment, has a gap that is 0.06 eV wider. The list leaves out further states, from +102 up. In the list, the states at 0, +0.2 and +0.8 are metals.", "Parallel spins gain 106 meV per Ce by a distortion that changes the crystal's symmetry, to which an opposed order led, and the comparison allows for that. Much of that gain may come from another filling of the f orbitals, and not from the atoms' moves.", "The list is from before parallel spins gained 106 meV per Ce, so its differences hold much of that gain, and aren't couplings of the spins."]}}